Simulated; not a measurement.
{"formula": "BaW(PO4)2", "space_group": "C2/m", "property": "band gap", "method": {"name": "HSE06, without phonons or spin–orbit coupling", "program": "dft", "known_error": "In our one test on a magnet of a 4d or 5d metal HSE06's gap was about 2 eV wider than the measured one, and in 44 magnetic insulators of 3d metals it missed by 0.7 eV on average."}, "notes": ["Whether the gap is direct is judged in the zone of the magnetic cell, which is twice as large as the crystal's primitive cell and folds its bands.", "Spin–orbit coupling, which is left out, may change this gap.", "An atomic sphere holds only a third to three quarters of a 4d or 5d ion's spin.", "The remaining notes are on the crystal's structure and ground state.", "The gap in r²SCAN+U may be too narrow, but a U on Mo or W can also open a gap in a crystal that is really a metal.", "The magnetic orders were compared without spin–orbit coupling, which is strong on W, and can change which is lowest.", "r²SCAN+U can choose the wrong magnetic order, or give one to a crystal that really has none."], "caution": "Some of these results are doubtful; see the notes after them.", "values": {"band_gap_eV": 1.78, "gap_type": "direct", "least_direct_gap_eV": 1.78, "band_gap_with_spin_orbit_eV": null, "sizes_of_the_largest_moments_within_atomic_spheres_μB": {"W": 0.91}}, "structure": {"cell": {"a": 8.202, "b": 5.313, "c": 7.868, "beta": 94.94}, "sites": [["Ba", "2a", 0, 0, 0], ["W", "2c", 0, 0, 0.5], ["P", "4i", 0.372, 0, 0.711], ["O", "4i", 0.2382, 0, 0.5607], ["O", "4i", 0.3125, 0, 0.8874], ["O", "8j", 0.0224, 0.2619, 0.3098]], "relaxed_in": "r²SCAN+U (U = 3 eV on W)", "starting_structure": "a calculated one from the Open Quantum Materials Database"}, "ground_state": {"method": "r²SCAN+U", "program": "dft", "energy_above_hull_meV_per_atom": 0, "band_gap_eV": 2.0, "band_gap_with_spin_orbit_eV": 2.04, "magnetic_order": "antiferromagnetic"}, "notes_on_the_results": {"notes": ["HSE06 can hold up moments and open a false gap in a compound of a 4d or 5d metal that is really a metal, as many ruthenates and molybdates are.", "HSE06 with spin–orbit coupling isn't set up here for magnets. The change that the coupling makes in r²SCAN+U would leave a gap of 1.82 eV, but what it does to this partly filled shell there needn't hold in HSE06.", "The remaining notes are on the crystal's structure and ground state.", "The lowest calculated mixture of competing phases rests on the fitted energy of W, with which that metal's compounds are usually off by 0.1 eV for each of its atoms, and seldom by over 0.3. Alloys and other metal-rich compounds of W are left out in r²SCAN+U, and one of them might lower the mixture."]}, "run_times": {"this_property": ["HSE06 single point, 2 runs (24 atoms, 32 k-points, spin-polarised): 1.8 to 3.1 min each on 16 vCPUs (Intel Xeon).", "PBEsol+U single point, 2 runs (24 atoms, 12 k-points, spin-polarised): 20 to 26 s each on 4 vCPUs (Intel Xeon).", "PBEsol+U search for the lowest filling of the orbitals (24 atoms, 12 k-points, spin-polarised, light settings): 2.2 min on 4 vCPUs (Intel Xeon).", "Together these used 90 vCPU-minutes."]}}